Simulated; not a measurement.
{"formula": "AgGaGeSe4", "space_group": "I-4", "property": "second-order optical susceptibility", "method": {"name": "r²SCAN perturbation theory to third order, for the electrons at low frequency with the ions held, on the structure from r²SCAN+rVV10", "program": "The DFT code, with our own scripts for the figures over directions", "known_error": "In our tests on 17 crystals with gaps over 1.5 eV in r²SCAN, a main entry was typically 15% from the one measured with infrared light and at worst 3 times it, in NaNO₂, and small entries were far rougher."}, "notes": ["The response has local fields but no excitons, and keeps r²SCAN's own gap, which is about 1.7 eV on its k-mesh, though a mesh can miss the band edges.", "d is half of χ⁽²⁾, in Voigt's notation with x, y and z along a, b and c. Symmetry, and Kleinman's at low frequency, gives the entries that aren't listed, and all change sign in the inverted crystal.", "A powder's d is Kurtz and Perry's root mean square over orientations, which ignores phase matching. The largest d is a size, without its sign.", "The remaining notes are on the crystal's structure and ground state.", "r²SCAN+rVV10 puts Cu's and Ag's filled d levels too high, so such a compound's gap is typically 0.6 to 1.1 eV too narrow, and can close."], "structure": {"cell": {"a": 5.765, "c": 10.458}, "sites": [["Ag", "2a", 0, 0, 0], ["Ga", "2c", 0, 0.5, 0.25], ["Ge", "2b", 0, 0, 0.5], ["Se", "8g", 0.2207, 0.2409, 0.6383]], "relaxed_in": "r²SCAN+rVV10", "starting_structure": "a calculated one, made by putting other elements into a structure from the Materials Project or the Crystallography Open Database and relaxing it with the learned potential PET-OMat"}, "values": {"powder_d_pm_per_V": 49.4, "largest_d_with_pump_and_harmonic_polarised_alike_pm_per_V": 67.6, "light_polarised_for_that_d": "at θ = 55° from z and φ = −37° from x", "d_pm_per_V": {"d14": 56.3, "d31": -15.8}, "refractive_indices_for_light_polarised": {"across c": 2.774, "along c": 2.783}, "miller_ratio_pm_per_V": 0.164}, "ground_state": {"method": "r²SCAN+rVV10", "program": "dft", "energy_above_hull_meV_per_atom": 0, "magnetic_order": "none"}, "notes_on_the_results": {"notes": ["Miller's ratio is the powder's d over the cube of the mean linear susceptibility. The run bounds its own numerical error at 0.01 pm/V in an entry of d."]}, "run_times": {"this_property": ["r²SCAN DFPT Raman tensors and χ⁽²⁾ with their ground state (7 atoms, 4×4×4 k-mesh, 7×7×7 k-mesh for the density and further k-points of its own for the field's response): 4.4 min on 16 vCPUs (AMD EPYC)."]}}